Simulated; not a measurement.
{"formula": "LiBa2ReN4", "space_group": "P2_1/m", "property": "point defect", "of": {"defect": "Li vacancy"}, "method": {"name": "r²SCAN supercell at one k-point, searched from several starting structures in PBEsol, corrected for its size, and set against HSE06's band edges", "program": "VASP 6.6.1, with our DFT code for the band edges and the permittivity, and pydefect 0.10.1 for the correction", "known_error": "This sort of defect wasn't checked systematically, but donors' levels deeper than 0.1 eV were 0.4 eV from measured ones on average, and anion vacancies' 0.6 eV, and localised holes were up to 0.8 eV too deep; formation energies were 0.5 eV off for Schottky and Frenkel pairs, nearly all in halides, and a like calculation of neutral oxygen vacancies was 0.8 eV off."}, "notes": ["Charges from +3 to −1 were calculated, in a supercell of 64 atoms whose images lie 10.1 Å apart. There, at one mean-value k-point, away from Γ, VASP relaxed twelve defect structures with PBEsol, and then, with r²SCAN, the best at each charge that the defect held. A relaxation stops, often at its first step in the second functional, once it is predicted to gain under 4 meV more in the first or 8 meV in the second, and that gain is counted. One that runs out of steps may have up to 50 meV left. The size correction (after Kumagai and Oba) uses a static permittivity of 12.5 to 14.1 by axis.", "The remaining notes are on the crystal's structure and ground state.", "The gap in r²SCAN is typically 20 to 30% too narrow, by our tests."], "caution": "Some of these results are doubtful; see the notes after them.", "structure": {"cell": {"a": 6.54, "b": 6.002, "c": 7.485, "beta": 109.71}, "sites": [["Li", "2e", 0.15, 0.25, 0.3644], ["Ba", "2e", 0.6912, 0.25, 0.4217], ["Ba", "2e", 0.7647, 0.25, 0.946], ["Re", "2e", 0.2073, 0.25, 0.7861], ["N", "2e", 0.3727, 0.25, 0.0337], ["N", "2e", 0.3793, 0.25, 0.6343], ["N", "4f", 0.032, 0.0077, 0.7347]], "relaxed_in": "r²SCAN", "starting_structure": "a calculated one from the Materials Project"}, "values": {"host_band_gap_eV": 2.82, "stable_charges": [0, -1], "further_charges_may_be_stable": true, "transition_levels": [{"charges": "0/-1", "above_valence_band_eV": 0.69, "below_conduction_band_eV": 2.13, "kind": "hole localised at the defect"}], "formation_energy_with_fermi_level_at_valence_band_top_eV": {"+2": 2.25, "0": 1.69, "-1": 2.38}, "formation_energy_with_fermi_level_in_mid_gap_eV": 0.97, "growth_for_these_energies": {"favours_the_defect": "most", "chemical_potentials_from_elements_at_0_K_eV": {"Li": -1.48}, "in_equilibrium_with": ["N₂ gas at 1000 K and 1 bar", "elemental Re", "solid Ba₃ReN₄ (structure by analogy)"]}, "opposite_growth": {"chemical_potentials_from_elements_at_0_K_eV": {"Li": 0.0}, "in_equilibrium_with": ["elemental Li"], "adds_to_formation_energy_eV": 1.48}, "unpaired_electrons": {"0": 1, "-1": 0}}, "ground_state": {"method": "r²SCAN", "program": "our DFT code", "energy_above_hull_meV_per_atom": 0, "magnetic_order": "none"}, "notes_on_the_results": {"notes": ["Aligned by the mean electrostatic potential, HSE06's valence-band top lies 0.46 eV below r²SCAN's, and its conduction-band bottom 0.23 eV above r²SCAN's, whose gap is 2.13 eV with the supercell's settings. These values leave out spin–orbit coupling, which hardly changes the ground state's gap. Unless it is said below, a deep level stays put while those edges move, so its depth changes by that edge's shift.", "At the level (0/−1) the hole is localised on and around one N (one with 4 Ba and 1 Re neighbours). Its energy is taken from the orbital that it empties, in the distorted cell with that orbital filled, since r²SCAN would spread it out, and moves with the valence-band top from r²SCAN to HSE06. In our tests holes that spread this far over their neighbours came out 0.2 to 0.3 eV too deep in a cell of the usual size. It isn't known whether the defect can turn positive, since no starting structure put a second hole into the first one's distortion.", "At a charge of −1, its 3 nearest N (at first 1.94 to 2.07 Å away) move about 0.1 Å outwards. At a charge of 0 the defect has the localised hole. 35% of its orbital is on one N, with 38% in all on three more N nearby. The first N's bond to Re, of 1.82 Å, lengthens by 0.02 Å, and its 4 bonds to Ba, of 2.86 to 3.22 Å, change by between −0.02 and +0.21 Å.", "The following capture's numbers are only for information, and aren't settled, since the carrier is loosely trapped, and in GaN such a one's emission came out 0.8 eV too low. At a charge of 0 the defect can capture an electron from the conduction-band bottom, which frees 2.13 eV. The atoms then move, by 2.6 amu^½ Å in mass-weighted distance, and give 0.43 eV to phonons, so the emission peaks at 1.70 eV. Of that relaxation, 0.22 eV is the correction for the cell's size, mostly for the ions' polarisation beyond it. The motion and its forces are only those within the cell. By the forces that set off that motion, the phonons' mean energy is 47 meV, and so the Huang–Rhys factor is 9.2. That makes the band 0.34 eV wide at half its height in the cold, and 0.40 eV at 300 K. The two states' parabolas cross 1.7 eV up, which is the classical barrier to capture without light. Any error in HSE06's gap passes into these energies.", "By this method a hole also traps itself in the perfect crystal, by perhaps 0.25 eV, so no more than the rest of its depth binds it to the defect.", "With the Fermi level at the valence-band top, the formation energy is 2.70 eV at a charge of +1. By these runs that charge is never stable, and in a larger cell the defect may not keep it.", "N₂ is taken as no richer than at 1000 K and 1 bar, and all else is at 0 K. With the Fermi level less than 0.45 eV below the conduction-band bottom its energy is below zero, so it would form until it had pushed the Fermi level back.", "HSE06 often makes so wide a gap too narrow, by a few tenths of an eV or, in the widest, by over 2 eV, so levels may lie further from one edge or both than is given, and one just inside the true gap may be missed. The edges' error also passes into the formation energies of charged states, and of those with a shallow or localised carrier."]}, "run_times": {"this_property": ["Our DFT code, r²SCAN single point (16 atoms, 36 k-points): 10 s on 4 vCPUs (AMD EPYC).", "Our DFT code, HSE06 single point with band energies (16 atoms, 36 k-points, bands at 2 k-points): 1.7 min on 16 vCPUs (AMD EPYC).", "Our DFT code, r²SCAN single point with band energies (16 atoms, 80 k-points, bands at 4 k-points): 13 s on 4 vCPUs (AMD EPYC).", "Our DFT code, r²SCAN DFPT Γ-point phonons, permittivity and Born charges with their ground state (16 atoms, 60 k-points, further k-points of its own for the field's response): 42 s on 16 vCPUs (AMD EPYC).", "pydefect, finite-size charge corrections, 18 runs: 2 to 3 s each on 4 vCPUs (Intel Xeon), summing to 38 s.", "Its runs, timed or not, include those on the perfect crystal, and any on an element, but not those behind its hull of competing phases."]}}